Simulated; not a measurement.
{"formula": "Co2Ga2Sn", "space_group": "P-3m1", "property": "orbital make-up of the electronic states", "method": {"name": "r²SCAN, with Löwdin's projections of the states", "program": "our DFT code", "known_error": "In our tests on 61 crystals, our DFT code and VASP agreed within 0.05 eV on a centre and 1 point on a share nine times in ten, but another choice of orbitals often changes a share by 10 to 60% of itself, and typically moves a centre by 0.1 eV, or by 0.3 for an early metal's d and 0.7 for a metal's p."}, "notes": ["Our DFT code projects the states on free atoms' orbitals, made orthogonal by Löwdin's method, and our own script averages over energy, so counts and shares are approximate.", "A shell's centre is the mean energy of the middle 80% of its filled states, over all its element's atoms, and its marks are the means around their 10% and 90% points. Its count includes its share of the bonds, so a formally empty shell has one too.", "Energies are from the Fermi level, and states are counted down to −12 eV, or −17 for Ga 4s, Ga 4p, Sn 5s and Sn 5p. A shell may have gaps between its marks, so its centre is a mean and needn't be a level. Weight in a distant band can pull a mark far out, and the centre too.", "Densities of states are of both spins, and are converged to about 5%, except beside narrow peaks and in dips. Those at the Fermi level are averaged over about 0.1 eV, so beside a steep edge they take in its tail.", "The rest of the states lies in shells that aren't named, such as most elements' outer s, or in no orbital, as between the atoms. Most metals' empty p shells aren't projected on, so their neighbours' counts and shares take in part of that weight.", "These states are calculated without spin–orbit coupling, which would split Sn 5p.", "The remaining notes are on the crystal's structure and ground state.", "r²SCAN puts the magnetic metals Cr, Fe and Co too low in energy beside many of their compounds, so one that has been made can seem unstable, most of all where that element is among its competing phases. r²SCAN puts grey tin, the reference for Sn, about 0.1 eV per atom too far below white tin, the metal (against the real difference in Mehl et al., arXiv:2010.07168). So a metal's formation energy can be about 0.1 eV too high for each Sn atom, as our fit to measured intermetallics also finds, with a wide scatter. That changes its energy above the hull only where elemental Sn is a competing phase.", "r²SCAN can give a metal moments that are too large, or that the real one lacks, and can choose the wrong order."], "caution": "The crystal's structure or ground state is in some doubt; see the notes after the results.", "structure": {"cell": {"a": 4.2, "c": 4.875}, "sites": [["Co", "2d", "1/3", "2/3", 0.143], ["Ga", "2d", "1/3", "2/3", 0.6332], ["Sn", "1a", 0, 0, 0]], "relaxed_in": "r²SCAN", "starting_structure": "a guess, made by putting other elements into a known structure and scaling its cell"}, "values": {"filled_shells": {"Co 3d": {"electrons_per_atom": 8.0, "centre_eV": -1.59, "lower_mark_eV": -3.5, "upper_mark_eV": -0.4}, "Ga 4s": {"electrons_per_atom": 1.1, "centre_eV": -6.82, "lower_mark_eV": -10.0, "upper_mark_eV": -3.3}, "Ga 4p": {"electrons_per_atom": 2.2, "centre_eV": -3.88, "lower_mark_eV": -8.9, "upper_mark_eV": -1.0}, "Sn 5s": {"electrons_per_atom": 1.3, "centre_eV": -8.23, "lower_mark_eV": -10.9, "upper_mark_eV": -4.1}, "Sn 5p": {"electrons_per_atom": 2.6, "centre_eV": -4.16, "lower_mark_eV": -8.1, "upper_mark_eV": -1.2}}, "states_at_the_fermi_level_per_eV_per_atom": 0.55, "mean_states_per_eV_per_atom_in_ranges_from_the_fermi_level": {"−1.5 to 0 eV": 1.25, "−0.3 to 0 eV": 0.81, "0 to 0.3 eV": 0.48, "0 to 1.5 eV": 0.34}, "shares_at_the_fermi_level_percent": {"Co 3d": 74, "Ga 4p": 13, "Sn 5p": 6, "Ga 4s": 2, "Sn 5s": 1, "the rest": 5}, "states_at_the_fermi_level_per_eV_per_atom_of_its_element": {"Co 3d": 1.02, "Ga 4s": 0.028, "Ga 4p": 0.18, "Sn 5s": 0.022, "Sn 5p": 0.17}}, "ground_state": {"method": "r²SCAN", "program": "our DFT code", "energy_above_hull_meV_per_atom": 126, "magnetic_order": "antiferromagnetic"}, "notes_on_the_results": {"notes": ["Within 1.5 eV of the Fermi level the density of states, per eV and atom and averaged over about 0.1 eV, is highest (1.75) at −1.15 eV. It stays above half of that from −2.38 to −0.18 eV. Within 1.5 eV of the Fermi level it is lowest (0.27) at +0.65 eV.", "The remaining notes are on the crystal's structure and ground state.", "In its magnetic order, a distortion strains the crystal by up to 0.4% and shifts atoms by up to 0.01 Å, which is averaged out in the structure that is given."]}, "run_times": {"this_property": ["Our DFT code, r²SCAN single point with density of states (10 atoms, 315 k-points, 2,016-point k-mesh for the density of states, spin-polarised): 51 s on 16 vCPUs (AMD EPYC)."]}}